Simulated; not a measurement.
{"formula": "YAu8Al2", "space_group": "C2/m", "property": "electric field gradients and quadrupole couplings", "method": {"name": "r²SCAN", "program": "dft", "known_error": "These runs use's own PAW data, which differ from the ground state's."}, "notes": ["The gradients are for atoms at rest. Vzz is the tensor's principal value of largest size. A coupling is the size of eQVzz/h, for the isotope's tabulated quadrupole moment Q (Stone, IAEA, INDC(NDS)-0833, 2021). A site's number counts its element's sites in the structure's order.", "Spin–orbit coupling is left out, which can move the gradients at and beside Au. In our tests it moved some heavy elements' by next to nothing, and Bi's in Bi₂Se₃ by over half."], "caution": "Some of these results are doubtful; see the notes after them.", "structure": {"cell": {"a": 14.01, "b": 4.244, "c": 7.574, "beta": 117.19}, "sites": [["Y", "2a", 0, 0, 0], ["Au", "4i", 0.1012, 0, 0.4707], ["Au", "4i", 0.1853, 0, 0.8961], ["Au", "4i", 0.3344, 0, 0.7071], ["Au", "4i", 0.4584, 0, 0.2643], ["Al", "4i", 0.2782, 0, 0.2965]], "relaxed_in": "r²SCAN", "starting_structure": "a calculated one from the Alexandria database"}, "values": {"sites": {"Y": {"Vzz_1e21_V_per_m2": -4.04, "asymmetry": 0.1}, "Au1": {"Vzz_1e21_V_per_m2": 3.77, "asymmetry": 0.49, "Vzz_axis": "at 89° to its shortest bond (to Al)", "isotope": "197Au", "quadrupole_coupling_size_MHz": 49.9, "highest_NQR_line_MHz": 25.9}, "Au2": {"Vzz_1e21_V_per_m2": 12.5, "asymmetry": 0.21, "Vzz_axis": "at 67° to its shortest bond (to Al)", "isotope": "197Au", "quadrupole_coupling_size_MHz": 165, "highest_NQR_line_MHz": 83.4}, "Au3": {"Vzz_1e21_V_per_m2": 17.6, "asymmetry": 0.74, "Vzz_axis": "towards a neighbouring Al", "isotope": "197Au", "quadrupole_coupling_size_MHz": 233, "highest_NQR_line_MHz": 127}, "Au4": {"Vzz_1e21_V_per_m2": 21.4, "asymmetry": 0.2, "Vzz_axis": "at 66° to its shortest bond (to Al)", "isotope": "197Au", "quadrupole_coupling_size_MHz": 283, "highest_NQR_line_MHz": 143}, "Al": {"Vzz_1e21_V_per_m2": -1.15, "asymmetry": 0.8, "isotope": "27Al", "quadrupole_coupling_size_MHz": 4.09, "highest_NQR_line_MHz": 1.12}}}, "ground_state": {"method": "r²SCAN", "program": "dft", "energy_above_hull_meV_per_atom": 40, "magnetic_order": "none"}, "notes_on_the_results": {"notes": ["At Au1, a coarser mesh of k-points changes the gradient by 11%.", "By Löwdin's projections in the DFT code, Au2's d orbitals hold 9.65 electrons, and dxy + dx²−y² − (dxz + dyz)/2 − dz² is −0.01, with z along the axis of Vzz; Au3's d orbitals hold 9.64 electrons, and dxy + dx²−y² − (dxz + dyz)/2 − dz² is −0.04, with z along the axis of Vzz; Au4's d orbitals hold 9.68 electrons, and dxy + dx²−y² − (dxz + dyz)/2 − dz² is −0.04, with z along the axis of Vzz. These counts move charge from anions to cations, so they compare only between sites with like neighbours, and to about 0.03 electron. A positive imbalance makes Vzz more positive, but uneven p orbitals, which aren't counted, often outweigh it.", "The gradient at Au1, Au2, Au3 and Au4 is less sure than the known error says. Those of linear gold(I) were 11 to 38% too small, and those of square-planar gold(III) up to 1.9 mm/s off, most of all where the measured one is near zero.", "At Y and Al, a coarser mesh of k-points may change the gradient by up to a quarter, or by 0.04 × 10²¹ V/m² where it is small."]}, "run_times": {"this_property": ["r²SCAN single point with electric field gradients (11 atoms, 960 k-points): 27 s on 16 vCPUs (Intel Xeon).", "r²SCAN single point with electric field gradients on a coarser k-mesh as a check (11 atoms, 480 k-points): 1.9 min on 4 vCPUs (Intel Xeon).", "r²SCAN single point (11 atoms, 480 k-points): 33 s on 16 vCPUs (Intel Xeon).", "Together these used 24 vCPU-minutes."]}}